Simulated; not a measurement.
{"reaction": "Ti(NMe2)(OMe)3 → Ti(NMe2)(OMe)2 + OMe", "what": "Loss of OMe from (dimethylamido)trimethoxotitanium as a radical, in the gas", "ligands": {"NMe2": "dimethylamido", "OMe": "methoxo"}, "about": "Each species is calculated as one uncharged molecule in vacuum, in its lowest form found, whatever its form in a real solid, liquid or vapour. Molecules are chosen to fill series, and some have never been made.", "series": ["Loss of OMe from M(NMe2)(OMe)3 as a radical, in the gas", "Loss of X from Ti(NMe2)X3 as a radical, in the gas", "Loss of OMe from Ti(OMe)3Z as a radical, in the gas", "Loss of OMe from Ti(OMe)ₙ(NMe2)₄₋ₙ as a radical, in the gas"], "method": {"program": "The DFT code, in Gaussian basis sets, with all electrons and scalar relativity (X2C).", "structures": "Shapes, conformers and spins were searched with the learned potential OrbMol-v2. The lowest few of each spin were then relaxed in PBE0-D3(BJ), which also gave the harmonic vibrations. That used x2c-TZVPPall on C and H, and the energies' basis on other atoms.", "energies": "Single points on those structures, each with a search for lower electronic states, in x2c-TZVPPall (quadruple zeta from K on) with added diffuse functions, and with no counterpoise correction. Open shells are unrestricted, and so is a singlet where that lowers it. Each species has the spin that is lowest in ωB97M-V, which is the main method. ωB97M(2) is a double hybrid. Its second-order term can fail badly for a partly filled d shell, above all in the first row.", "CCSD(T)": "On restricted Hartree–Fock orbitals, in x2c-TZVPPall, plus MP2's change on going to x2c-QZVPPall with added diffuse functions. Hf to Hg instead have cc-pwCVTZ-PP and cc-pwCVQZ-PP, with core potentials. The valence is correlated, with any shells just under it, and the rest is frozen. It isn't extrapolated to a complete basis.", "thermal_terms": "An ideal gas at 1 bar, of rigid rotors with PBE0-D3(BJ)'s unscaled harmonic vibrations. The entropy of modes under about 100 cm⁻¹ is damped by Grimme's formula. Only one conformer counts, so entropies and free energies of floppy molecules are rough. All the methods share these terms, and the spin–orbit shift.", "charges_and_bond_orders": "Intrinsic charges and spin populations come from the DFT code's own form of intrinsic atomic orbitals, and bond orders are Wiberg–Mayer indices in similar orbitals.", "spin_orbit_coupling": "Only degenerate radicals' first-order lowering is counted, from their PBE0 orbitals, or for a free atom from the DFT code's built-in PBE atom."}, "check_against_measurements": "This reaction counts as unchecked, as the check had too few cases like it. On 30 measured transition metals' bond enthalpies (nearly all to F, Cl or methyl, and none of them to Zr or Hf), ωB97M-V is off by a mean of 18 kJ/mol (4.8%), and passes the marks that were set beforehand.", "check_of_the_search": "Of 139 random reactions that were searched again, with 2.5 times the effort and other random starts, 0 of 263 species and 2 of 32 saddles came out over 4 kJ/mol lower. The largest fall in a barrier was 41 kJ/mol (13%). The reaction enthalpies moved by a mean of 0.1 kJ/mol (0.04%). That leaves out 1 whose repeat hadn't ended.", "doubts": ["Some of these results are doubtful; see the notes after them."], "products_less_reactants": {"enthalpy_at_298_K_kJ_per_mol": {"ωB97M-V": 379.1, "PBE0-D3(BJ)": 378.3, "r²SCAN-D4": 397.2, "ωB97M(2)": 400.4, "CCSD(T)": 408.2}, "agreement": "The 5 values agree on its sign. They span 30 kJ/mol, or 8% of ωB97M-V's.", "its_parts_kJ_per_mol": {"ωB97M-V electronic energy": 393.2, "spin–orbit shift": -0.8, "PBE0-D3(BJ) zero-point energy": -14.6, "heating to 298 K": 1.2}, "PBE0-D3(BJ)_entropy_at_298_K_J_per_mol_K": 166, "ωB97M-V_Gibbs_energy_at_1_bar_kJ_per_mol": {"298 K": 330, "500 K": 293, "700 K": 257}, "D3(BJ)_dispersion's_part_of_PBE0's_value_kJ_per_mol": 11.6}, "the_broken_bond_in_PBE0-D3(BJ)": {"ligand": "OMe", "distances_Å": {"Ti–O": 1.799}, "bond_order": 0.94, "relaxed_force_constant_N_per_m": 345, "ligand's_intrinsic_charge_e": -0.39, "ligand's_Bader_charge_e": -0.6, "electronic_energy_to_part_the_unrelaxed_fragments_kJ_per_mol": 453, "their_relaxation_afterwards_kJ_per_mol": {"the rest": -56, "the ligand": -4}}, "ceilings_on_the_rate": {"method": "A rough ceiling, as no path was searched: the equilibrium constant, times the rate at which the two products would rejoin if every collision of hard spheres 5 Å across did so, and at most kT/h. A barrier to rejoining, a change of spin or the need to line up makes the real rate lower, perhaps by powers of ten. It's the forward rate alone, in the high-pressure limit, so a small molecule at a reactor's pressure can be far slower, and a surface far faster. The rates aren't checked against measurements, and an error of 10 kJ/mol changes one 8-fold at 300 °C. The methods share their entropies, whose error can be tenfold too, and isn't in the spread.", "200 °C": {"log10_of_the_rate_per_s": {"ωB97M-V": -23.0, "PBE0-D3(BJ)": -22.9, "r²SCAN-D4": -25.0, "ωB97M(2)": -25.4, "CCSD(T)": -26.2}, "spread_across_methods_in_powers_of_ten": 3.3, "in_ωB97M-V": {"set_by": "the products' parting", "ΔH_kJ_per_mol": 378, "log10_of_the_prefactor_of_exp(−ΔH/RT)_per_s": 18.7}}, "300 °C": {"log10_of_the_rate_per_s": {"ωB97M-V": -15.7, "PBE0-D3(BJ)": -15.6, "r²SCAN-D4": -17.3, "ωB97M(2)": -17.6, "CCSD(T)": -18.3}, "spread_across_methods_in_powers_of_ten": 2.7, "in_ωB97M-V": {"set_by": "the products' parting", "ΔH_kJ_per_mol": 377, "log10_of_the_prefactor_of_exp(−ΔH/RT)_per_s": 18.7}}, "400 °C": {"log10_of_the_rate_per_s": {"ωB97M-V": -10.5, "PBE0-D3(BJ)": -10.4, "r²SCAN-D4": -11.9, "ωB97M(2)": -12.1, "CCSD(T)": -12.8}, "spread_across_methods_in_powers_of_ten": 2.3, "in_ωB97M-V": {"set_by": "the products' parting", "ΔH_kJ_per_mol": 376, "log10_of_the_prefactor_of_exp(−ΔH/RT)_per_s": 18.7}}}, "species": [{"species": "Ti(NMe2)(OMe)3", "name": "(dimethylamido)trimethoxotitanium", "formula": "C5H15NO3Ti", "spin": "singlet", "starts_relaxed": {"by the learned potential": 32, "by DFT, until clearly higher": 2}, "in_PBE0-D3(BJ)": {"bonds_to_the_centre": [{"ligand": "NMe2", "count": 1, "distances_Å": {"Ti–N": 1.885}, "bond_order": 1.0, "relaxed_force_constant_N_per_m": 331, "ligand's_intrinsic_charge_e": -0.29}, {"ligand": "OMe", "count": 3, "distances_Å": {"Ti–O": 1.799}, "bond_order": 0.94, "relaxed_force_constant_N_per_m": 345, "ligand's_intrinsic_charge_e": -0.39}], "angles_degrees": {"N–Ti–O": [108, 109], "O–Ti–O": [107, 109, 115]}, "centre's_charge_e": {"intrinsic": 1.46, "Bader": 2.26}, "dipole_moment_D": 0.68, "highest_filled_level_eV": -6.2, "orbital_gap_eV": 5.64, "zero_point_energy_kJ_per_mol": 541.6, "entropy_at_298_K_J_per_mol_K": 552, "strongest_harmonic_infrared_bands_[cm⁻¹,km/mol]": [[1170, 264], [1194, 810], [1226, 259], [2978, 236], [3001, 308]], "atoms_Å": "Ti 0.000 0.000 0.000; C 2.446 -1.560 -0.442; N 1.537 -0.967 0.506; C 1.925 -1.187 1.875; H 2.134 -1.340 -1.464; H 2.493 -2.652 -0.327; H 3.466 -1.173 -0.310; H 1.230 -0.696 2.558; H 2.929 -0.786 2.074; H 1.945 -2.258 2.122; C -1.823 -2.438 0.054; O -1.408 -1.118 -0.074; H -2.187 -2.819 -0.907; H -1.006 -3.084 0.393; H -2.641 -2.509 0.778; C -1.346 1.769 2.084; O -0.363 1.211 1.275; H -1.007 1.795 3.125; H -1.564 2.796 1.773; H -2.274 1.189 2.039; C -0.152 1.366 -2.760; O 0.287 0.687 -1.632; H -0.297 2.431 -2.547; H -1.099 0.954 -3.124; H 0.589 1.278 -3.562"}}, {"species": "Ti(NMe2)(OMe)2", "name": "(dimethylamido)dimethoxotitanium", "formula": "C4H12NO2Ti", "spin": "doublet", "⟨S²⟩_in_ωB97M-V": 0.753, "starts_relaxed": {"by the learned potential": 32, "by DFT, until clearly higher": 1}, "in_PBE0-D3(BJ)": {"bonds_to_the_centre": [{"ligand": "NMe2", "count": 1, "distances_Å": {"Ti–N": 1.902}, "bond_order": 0.98, "relaxed_force_constant_N_per_m": 312, "ligand's_intrinsic_charge_e": -0.35}, {"ligand": "OMe", "count": 2, "distances_Å": {"Ti–O": 1.796}, "bond_order": 0.95, "relaxed_force_constant_N_per_m": 383, "ligand's_intrinsic_charge_e": -0.42}], "angles_degrees": {"N–Ti–O": [116], "O–Ti–O": [128]}, "centre's_charge_e": {"intrinsic": 1.19, "Bader": 1.84}, "centre's_intrinsic_spin_population": 1.09, "dipole_moment_D": 0.52, "highest_filled_level_eV": -4.98, "orbital_gap_eV": 4.18, "zero_point_energy_kJ_per_mol": 431.6, "entropy_at_298_K_J_per_mol_K": 484, "strongest_harmonic_infrared_bands_[cm⁻¹,km/mol]": [[1004, 166], [1222, 709], [1241, 322], [2974, 250], [3005, 320]], "atoms_Å": "Ti 0.000 0.000 0.000; C -1.751 0.269 2.371; N -0.593 0.738 1.650; C 0.064 1.828 2.327; H -2.231 -0.554 1.840; H -2.495 1.069 2.499; H -1.481 -0.089 3.375; H 0.406 1.532 3.329; H -0.610 2.687 2.453; H 0.935 2.166 1.762; C -1.548 -2.403 -1.364; O -0.972 -1.359 -0.658; H -2.574 -2.151 -1.654; H -0.982 -2.626 -2.275; H -1.581 -3.310 -0.752; C 2.565 1.139 -1.468; O 1.468 0.744 -0.720; H 3.478 1.097 -0.864; H 2.438 2.168 -1.822; H 2.704 0.493 -2.341"}}, {"species": "OMe", "name": "methoxyl radical", "formula": "CH3O", "smiles": "C[O]", "spin": "doublet", "⟨S²⟩_in_ωB97M-V": 0.754}], "notes_on_the_results": {"doubts": ["ωB97M-V's reaction energy is 29 kJ/mol below CCSD(T)'s 422 (both electronic), so the main value is unsure."]}, "run_times": ["search over shapes, conformers and spins, with the learned potential OrbMol-v2, 3 runs (5 to 25 atoms): 16 to 188 s each on 4 vCPUs (AMD EPYC).", "PBE0-D3(BJ) relaxations and vibrations, in the DFT code, 2 runs (20 to 25 atoms): 345 to 521 s each on 8 vCPUs (AMD EPYC).", "single points in four functionals, with PBE0's charges and bond orders, in the DFT code, 2 runs (20 to 25 atoms): 224 to 399 s each on 8 vCPUs (AMD EPYC).", "PBE0-D3(BJ) relaxations and vibrations, in the DFT code (5 atoms): 26 s on 4 vCPUs (AMD EPYC).", "single points in four functionals, with PBE0's charges and bond orders, in the DFT code (5 atoms): 17 s on 4 vCPUs (AMD EPYC).", "CCSD(T) in a triple-zeta basis, and MP2 in a quadruple-zeta one, in the DFT code (25 atoms): 29 s on one H200.", "CCSD(T) in a triple-zeta basis, and MP2 in a quadruple-zeta one, in the DFT code (20 atoms): 63 s on one H100.", "CCSD(T) in a triple-zeta basis, and MP2 in a quadruple-zeta one, in the DFT code (5 atoms): 16 s on 4 vCPUs (AMD EPYC).", "PBE0-D3(BJ) single points of the two unrelaxed fragments, in the DFT code (20 atoms): 18 s on 8 vCPUs (AMD EPYC)."]}